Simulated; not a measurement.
{"material": "amorphous Zr₁O₁.₇₁N₀.₁₉ on monolayer MoS₂", "family": "amorphous insulators on monolayer channels", "design": {"channel": "MoS2", "host": "Zr", "guest": null, "share": 0.3, "nitrogen": 0.1}, "what": "one periodic stack of amorphous Zr₁O₁.₇₁N₀.₁₉ and monolayer MoS₂, with two interfaces", "formula": "Mo12Zr38H8N8O68S24", "method": "A stack is periodic, with one perfect trigonal prismatic sheet of 12 formula units between the two faces of a film of the insulator. The film was melted and quenched alone by the learned potential PET-MAD, with every mass set to 25 u, and four hydrogens on each face, which extra anions balance (two H₂O in an oxide). Restraints kept it within 21 Å, the anions apart, and each hydrogen on an anion near its face. That potential, with D3's dispersion, laid the sheet on the film and set the stack's height. Then r²SCAN+rVV10 relaxed its atoms for up to about eight steps at Γ, and r²SCAN at one other k-point lined up the sheet and the film's middle by the potentials at their atoms. The insulator's edges are medians over 6 cells of the glass alone, which PET-MAD quenched and r²SCAN relaxed. They are from PBE0 with 1/ε∞ of exact exchange, in one snapshot of PET-MAD's zero-point and 300 K vibrations. The sheet is cut from the 2H crystal, as r²SCAN+rVV10 relaxes that. Its edges are the free sheet's in HSE06, each moved as spin–orbit coupling moves r²SCAN's. The code is our DFT code, but for the crystal, the spin–orbit shifts and the glass's ε∞, which are VASP's.", "check_against_measurements": {"summary": "This method failed its check, against 20 barriers for holes by photoemission on MoS₂ and WS₂ of one or more layers. A change of insulator was 1.31 eV off (root mean square), where 0.5 was allowed and predicting no change gives 1.28. The values were 1.0 eV off, and the worst, one each of TiO₂ and ZnO, 2.5 eV. Three changes of channel on silica were 0.95 eV off, against 0.57. Six conduction edges by internal photoemission were from 0.4 eV too low to 1.4 eV too high. These figures are from before hydrogen was tethered to the anions in the melt. The channel's gap, which the barrier for electrons subtracts, is unchecked, as are the density, the permittivity and the bonds.", "properties": {}}, "caveats": ["The barriers rest on the dipoles of the film's faces, which the potential and the assumed amount of hydrogen set, and the standard errors leave that out. The potential feels no long-range field, and nothing keeps a film unpolarised. So a stack's barriers are for the film's middle, between faces whose own can differ by 2 eV. An insulator that is grown on a sheet may meet it quite differently, and its screening of the sheet's gap isn't included.", "A stack has a gap if r²SCAN gives it over 0.3 eV at its one k-point. The others are averaged in, and the mean is unsound if they are the majority.", "By our own rule, a cell is partly crystallised if its cations' strongest Bragg peak is over half a perfect crystal's. Glassy ones have 0.15 to 0.4 of it, and some lie between.", "The hybrid's gaps of these glasses can miss those of real films by about 2 eV either way. Silica's is 9.9 eV against a measured 8.9 (Afanas'ev and Stesmans, 2000).", "The quick quench leaves defects in some films, such as molecules of water, or silicon with under four anions."], "against_photoemission": "This very pair wasn't compared. In the check's ZrO₂ on monolayer MoS₂, the barrier for holes is 1.51 eV below one group's measured value. In the check's ZrO₂ on multilayer MoS₂, the barrier for holes is 0.23 eV above one group's measured value. Those two groups' measurements conflict by about 1.7 eV, once the calculated change with thickness is allowed for. Nitrogen moves the valence edge, and this design may miss by another amount.", "this_stack": {"electron_barrier_ev": 1.826, "hole_barrier_ev": 0.824, "r2scan_gap_at_one_k_point_ev": 1.472}, "mean_of_all_stacks": {"electron_barrier_ev": 1.592, "hole_barrier_ev": 1.056, "percent_with_a_gap": 100.0}, "partly_crystallised": false, "strongest_bragg_peak_of_the_cations": 0.376, "closest_pair_across_without_hydrogen": {"atoms": "S–N", "angstrom": 2.97}, "hydrogens_on_no_anion": 0, "quench_ps": 13.8, "structure_from_learned_potential": {"lattice_angstrom": [[11.0, 0.0, 0.0], [-5.5, 9.526, 0.0], [0.0, 0.0, 23.446]], "sites_fractional": [["Mo", 0.2023, 0.6786, 0.0529], ["S", 0.8687, 0.3443, 0.9857], ["S", 0.8719, 0.3458, 0.1169], ["Mo", 0.3678, 0.0095, 0.0524], ["S", 0.0362, 0.678, 0.9867], ["S", 0.0351, 0.6775, 0.1192], ["Mo", 0.2017, 0.1778, 0.0521], ["S", 0.8661, 0.8445, 0.9878], ["S", 0.8677, 0.844, 0.12], ["Mo", 0.3702, 0.5116, 0.0516], ["S", 0.0336, 0.1751, 0.9859], ["S", 0.036, 0.1784, 0.1189], ["Mo", 0.5346, 0.8449, 0.0532], ["S", 0.2026, 0.5119, 0.9858], ["S", 0.2038, 0.5105, 0.1185], ["Mo", 0.5361, 0.3444, 0.0515], ["S", 0.202, 0.0111, 0.9866], ["S", 0.2016, 0.0118, 0.1183], ["Mo", 0.7019, 0.678, 0.0532], ["S", 0.3691, 0.3442, 0.9851], ["S", 0.3705, 0.3453, 0.1176], ["Mo", 0.8677, 0.0104, 0.0536], ["S", 0.5367, 0.68, 0.9863], ["S", 0.5348, 0.678, 0.1186], ["Mo", 0.7024, 0.1767, 0.0524], ["S", 0.3683, 0.8436, 0.9865], ["S", 0.3671, 0.8442, 0.1194], ["Mo", 0.8695, 0.512, 0.0522], ["S", 0.5355, 0.1761, 0.9857], ["S", 0.5349, 0.1774, 0.1176], ["Mo", 0.034, 0.8437, 0.053], ["S", 0.7031, 0.513, 0.9859], ["S", 0.7018, 0.51, 0.1188], ["Mo", 0.0364, 0.3434, 0.0516], ["S", 0.7018, 0.0098, 0.9867], ["S", 0.702, 0.0119, 0.1203], ["O", 0.127, 0.7427, 0.2797], ["O", 0.5668, 0.6786, 0.606], ["Zr", 0.0337, 0.3889, 0.3429], ["O", 0.2648, 0.0321, 0.2541], ["O", 0.8998, 0.4791, 0.3292], ["Zr", 0.3129, 0.0283, 0.7121], ["O", 0.2314, 0.17, 0.5538], ["Zr", 0.0364, 0.281, 0.5706], ["O", 0.7549, 0.591, 0.2786], ["O", 0.4755, 0.3884, 0.5699], ["Zr", 0.7429, 0.4718, 0.7375], ["O", 0.9795, 0.6552, 0.4998], ["Zr", 0.6947, 0.3865, 0.292], ["O", 0.8028, 0.6457, 0.3941], ["O", 0.7214, 0.6073, 0.6642], ["Zr", 0.2882, 0.4804, 0.252], ["O", 0.6867, 0.9352, 0.5049], ["O", 0.5081, 0.979, 0.2482], ["Zr", 0.2994, 0.3228, 0.4971], ["O", 0.8909, 0.9496, 0.4201], ["Zr", 0.4937, 0.9293, 0.5052], ["O", 0.5736, 0.1302, 0.5657], ["O", 0.9326, 0.1914, 0.2869], ["O", 0.3763, 0.246, 0.7095], ["O", 0.185, 0.5114, 0.7817], ["Zr", 0.1743, 0.7028, 0.4659], ["O", 0.6264, 0.1105, 0.4557], ["O", 0.8477, 0.6737, 0.7638], ["Zr", 0.0572, 0.484, 0.7079], ["Zr", 0.0127, 0.6013, 0.5872], ["Zr", 0.5314, 0.1848, 0.4016], ["N", 0.3391, 0.0762, 0.7973], ["Zr", 0.0646, 0.9834, 0.5826], ["N", 0.9663, 0.0574, 0.7811], ["O", 0.4904, 0.8474, 0.582], ["Zr", 0.5975, 0.5081, 0.4137], ["O", 0.9199, 0.2583, 0.8533], ["O", 0.9133, 0.925, 0.6507], ["Zr", 0.1308, 0.018, 0.8155], ["Zr", 0.75, 0.219, 0.8092], ["Zr", 0.6333, 0.1362, 0.6524], ["O", 0.1522, 0.1066, 0.3543], ["O", 0.5686, 0.6549, 0.3647], ["Zr", 0.9041, 0.0841, 0.6976], ["Zr", 0.3301, 0.8897, 0.2939], ["Zr", 0.5512, 0.6295, 0.7058], ["O", 0.0777, 0.7988, 0.3988], ["O", 0.7696, 0.289, 0.2321], ["O", 0.4949, 0.6256, 0.249], ["O", 0.6601, 0.3155, 0.6763], ["O", 0.0961, 0.4824, 0.2537], ["Zr", 0.9391, 0.7672, 0.6924], ["O", 0.8857, 0.4111, 0.763], ["Zr", 0.7047, 0.094, 0.2741], ["Zr", 0.8719, 0.1003, 0.4675], ["O", 0.8283, 0.7916, 0.5549], ["Zr", 0.3103, 0.2856, 0.6321], ["O", 0.0858, 0.1912, 0.637], ["N", 0.2439, 0.437, 0.3342], ["O", 0.6768, 0.6048, 0.4905], ["O", 0.3945, 0.747, 0.4576], ["O", 0.7854, 0.0882, 0.6239], ["Zr", 0.9566, 0.6976, 0.3264], ["Zr", 0.3607, 0.6136, 0.3885], ["O", 0.9985, 0.408, 0.6214], ["O", 0.2517, 0.4204, 0.5682], ["O", 0.3133, 0.9277, 0.4697], ["N", 0.2364, 0.2484, 0.8315], ["Zr", 0.7209, 0.8904, 0.5874], ["O", 0.684, 0.8621, 0.7006], ["O", 0.0718, 0.939, 0.4946], ["O", 0.2677, 0.2949, 0.2411], ["Zr", 0.6622, 0.5641, 0.5778], ["O", 0.6633, 0.1922, 0.3357], ["O", 0.7238, 0.9311, 0.3048], ["O", 0.4556, 0.6999, 0.7596], ["Zr", 0.332, 0.2152, 0.3003], ["O", 0.9486, 0.5841, 0.679], ["N", 0.0235, 0.8575, 0.8712], ["Zr", 0.883, 0.7599, 0.4694], ["Zr", 0.5593, 0.9097, 0.7523], ["O", 0.9294, 0.205, 0.3916], ["O", 0.4122, 0.4888, 0.4439], ["N", 0.4682, 0.982, 0.6952], ["O", 0.514, 0.2767, 0.2429], ["O", 0.7879, 0.469, 0.5686], ["O", 0.1086, 0.9019, 0.7389], ["O", 0.0993, 0.2586, 0.4818], ["O", 0.6349, 0.3198, 0.8068], ["Zr", 0.3376, 0.633, 0.6022], ["Zr", 0.9421, 0.0414, 0.3383], ["Zr", 0.4243, 0.287, 0.7948], ["O", 0.0341, 0.2895, 0.7231], ["Zr", 0.7101, 0.2925, 0.5198], ["Zr", 0.6713, 0.7237, 0.2931], ["O", 0.2231, 0.6434, 0.6637], ["O", 0.8787, 0.2732, 0.5145], ["O", 0.3567, 0.0364, 0.3559], ["Zr", 0.1975, 0.0061, 0.4259], ["O", 0.3759, 0.7604, 0.3337], ["N", 0.5289, 0.3457, 0.3487], ["O", 0.5606, 0.491, 0.7585], ["O", 0.9329, 0.0611, 0.5468], ["O", 0.1416, 0.551, 0.4067], ["O", 0.0488, 0.7936, 0.6108], ["O", 0.9092, 0.8529, 0.3045], ["O", 0.6472, 0.3607, 0.4525], ["O", 0.7463, 0.1258, 0.7299], ["O", 0.2327, 0.0593, 0.6394], ["O", 0.3702, 0.4882, 0.6673], ["O", 0.6158, 0.0164, 0.8249], ["O", 0.3603, 0.2002, 0.4461], ["Zr", 0.0854, 0.2917, 0.8076], ["N", 0.1929, 0.6385, 0.5446], ["H", 0.87, 0.342, 0.2248], ["H", 0.2275, 0.0244, 0.2161], ["H", 0.5052, 0.2316, 0.2065], ["H", 0.0986, 0.5732, 0.2546], ["H", 0.8852, 0.9914, 0.8072], ["H", 0.9516, 0.7656, 0.8526], ["H", 0.0256, 0.8427, 0.9134], ["H", 0.2867, 0.5812, 0.7774]]}, "structure_after_r2scan": {"lattice_angstrom": [[11.0, 0.0, 0.0], [-5.5, 9.526, 0.0], [0.0, 0.0, 23.446]], "sites_fractional": [["Mo", 0.2587, 0.689, 0.0538], ["S", 0.9258, 0.3557, 0.9872], ["S", 0.9263, 0.3549, 0.1198], ["Mo", 0.4246, 0.0209, 0.0527], ["S", 0.0913, 0.6883, 0.9879], ["S", 0.0916, 0.6886, 0.1209], ["Mo", 0.2582, 0.1891, 0.053], ["S", 0.9236, 0.8553, 0.9887], ["S", 0.9244, 0.8546, 0.1217], ["Mo", 0.4262, 0.5222, 0.0531], ["S", 0.0899, 0.1875, 0.9869], ["S", 0.0927, 0.1886, 0.1206], ["Mo", 0.5916, 0.8552, 0.0537], ["S", 0.2583, 0.5219, 0.987], ["S", 0.2604, 0.5229, 0.1205], ["Mo", 0.5916, 0.3547, 0.0525], ["S", 0.2564, 0.0206, 0.9867], ["S", 0.2592, 0.0231, 0.1198], ["Mo", 0.7585, 0.6883, 0.0543], ["S", 0.425, 0.3553, 0.9859], ["S", 0.4263, 0.3556, 0.1187], ["Mo", 0.9246, 0.0217, 0.0548], ["S", 0.5933, 0.6894, 0.9867], ["S", 0.5923, 0.6886, 0.1197], ["Mo", 0.7587, 0.1886, 0.0536], ["S", 0.425, 0.8542, 0.9865], ["S", 0.4247, 0.8554, 0.1201], ["Mo", 0.9251, 0.5215, 0.0541], ["S", 0.5923, 0.1878, 0.986], ["S", 0.5898, 0.1873, 0.1187], ["Mo", 0.0905, 0.855, 0.0544], ["S", 0.7596, 0.5228, 0.9869], ["S", 0.7569, 0.5195, 0.1206], ["Mo", 0.0923, 0.3549, 0.0539], ["S", 0.7591, 0.0219, 0.9873], ["S", 0.7571, 0.0221, 0.1214], ["O", 0.1125, 0.7546, 0.2772], ["O", 0.5547, 0.6808, 0.6088], ["Zr", 0.023, 0.3865, 0.3386], ["O", 0.2631, 0.0512, 0.2619], ["O", 0.8872, 0.4815, 0.3258], ["Zr", 0.2974, 0.0257, 0.7096], ["O", 0.2068, 0.1667, 0.5525], ["Zr", 0.0156, 0.2737, 0.5708], ["O", 0.7441, 0.5942, 0.2768], ["O", 0.4571, 0.387, 0.5689], ["Zr", 0.7226, 0.4654, 0.7389], ["O", 0.9591, 0.6464, 0.4998], ["Zr", 0.6804, 0.3902, 0.2898], ["O", 0.7825, 0.652, 0.3917], ["O", 0.702, 0.5998, 0.6656], ["Zr", 0.2966, 0.5243, 0.2538], ["O", 0.669, 0.939, 0.4987], ["O", 0.4951, 0.9835, 0.2513], ["Zr", 0.2824, 0.3209, 0.4977], ["O", 0.8882, 0.9538, 0.4183], ["Zr", 0.4691, 0.9309, 0.5029], ["O", 0.5584, 0.1259, 0.5661], ["O", 0.9238, 0.195, 0.2849], ["O", 0.3469, 0.2402, 0.7098], ["O", 0.1594, 0.4973, 0.7814], ["Zr", 0.1519, 0.6913, 0.4658], ["O", 0.5936, 0.1115, 0.4553], ["O", 0.8314, 0.6678, 0.7652], ["Zr", 0.0304, 0.4675, 0.7085], ["Zr", 0.9955, 0.5921, 0.5897], ["Zr", 0.5111, 0.1899, 0.3988], ["N", 0.3232, 0.0711, 0.7956], ["Zr", 0.0449, 0.9772, 0.5834], ["N", 0.9472, 0.0456, 0.7833], ["O", 0.469, 0.8359, 0.5755], ["Zr", 0.5804, 0.5121, 0.4139], ["O", 0.8962, 0.2457, 0.8547], ["O", 0.8927, 0.9147, 0.651], ["Zr", 0.1168, 0.0084, 0.8146], ["Zr", 0.726, 0.2111, 0.811], ["Zr", 0.6157, 0.1303, 0.6537], ["O", 0.1452, 0.1114, 0.3525], ["O", 0.5471, 0.6547, 0.3631], ["Zr", 0.878, 0.0665, 0.7], ["Zr", 0.3153, 0.8889, 0.2958], ["Zr", 0.5336, 0.6267, 0.7077], ["O", 0.0573, 0.7909, 0.3997], ["O", 0.7602, 0.2918, 0.2309], ["O", 0.5065, 0.6545, 0.2427], ["O", 0.6304, 0.3041, 0.6793], ["O", 0.09, 0.493, 0.2529], ["Zr", 0.9188, 0.7584, 0.693], ["O", 0.8619, 0.398, 0.7633], ["Zr", 0.6931, 0.0985, 0.2757], ["Zr", 0.8637, 0.1013, 0.4652], ["O", 0.8092, 0.7867, 0.5534], ["Zr", 0.2881, 0.2813, 0.632], ["O", 0.0638, 0.1812, 0.6369], ["N", 0.2345, 0.4236, 0.3303], ["O", 0.6576, 0.6004, 0.4906], ["O", 0.3742, 0.7544, 0.4483], ["O", 0.7581, 0.0675, 0.6259], ["Zr", 0.9423, 0.6978, 0.3254], ["Zr", 0.3425, 0.6093, 0.3871], ["O", 0.9662, 0.3892, 0.6226], ["O", 0.2311, 0.4136, 0.5692], ["O", 0.2782, 0.9137, 0.4784], ["N", 0.215, 0.2364, 0.8321], ["Zr", 0.6993, 0.888, 0.5794], ["O", 0.6743, 0.8542, 0.7149], ["O", 0.0512, 0.9344, 0.4952], ["O", 0.2857, 0.3432, 0.2322], ["Zr", 0.6452, 0.5614, 0.5795], ["O", 0.6486, 0.199, 0.3352], ["O", 0.7145, 0.9387, 0.308], ["O", 0.4252, 0.6914, 0.7571], ["Zr", 0.3157, 0.2521, 0.2972], ["O", 0.9251, 0.5724, 0.6803], ["N", 0.0394, 0.8515, 0.8746], ["Zr", 0.8679, 0.7538, 0.47], ["Zr", 0.5369, 0.9024, 0.7553], ["O", 0.9163, 0.2054, 0.3891], ["O", 0.3901, 0.4873, 0.4422], ["N", 0.4492, 0.9725, 0.6935], ["O", 0.5015, 0.2857, 0.2407], ["O", 0.7686, 0.4639, 0.5693], ["O", 0.0936, 0.9006, 0.7359], ["O", 0.0822, 0.258, 0.4807], ["O", 0.6158, 0.3172, 0.8094], ["Zr", 0.3182, 0.6256, 0.6024], ["Zr", 0.9351, 0.0447, 0.3372], ["Zr", 0.4039, 0.2816, 0.7951], ["O", 0.0082, 0.2739, 0.724], ["Zr", 0.6892, 0.2889, 0.5187], ["Zr", 0.6659, 0.7318, 0.2946], ["O", 0.1878, 0.6292, 0.6585], ["O", 0.8551, 0.2641, 0.5141], ["O", 0.3414, 0.0056, 0.3666], ["Zr", 0.1787, 0.0003, 0.4266], ["O", 0.3384, 0.718, 0.3143], ["N", 0.5092, 0.352, 0.3461], ["O", 0.5402, 0.4854, 0.7591], ["O", 0.9127, 0.0562, 0.5458], ["O", 0.1257, 0.5444, 0.4028], ["O", 0.0267, 0.7837, 0.6108], ["O", 0.8981, 0.8562, 0.3027], ["O", 0.6313, 0.3635, 0.4501], ["O", 0.7221, 0.1155, 0.7317], ["O", 0.2208, 0.0556, 0.6355], ["O", 0.3518, 0.4863, 0.6662], ["O", 0.5892, 0.0099, 0.8276], ["O", 0.3404, 0.1956, 0.4458], ["Zr", 0.0614, 0.2778, 0.8088], ["N", 0.1694, 0.6185, 0.5424], ["H", 0.8613, 0.3457, 0.2246], ["H", 0.2409, 0.0437, 0.2219], ["H", 0.483, 0.2209, 0.21], ["H", 0.083, 0.5788, 0.2542], ["H", 0.8637, 0.9789, 0.8084], ["H", 0.9473, 0.7659, 0.8622], ["H", 0.0885, 0.8167, 0.901], ["H", 0.2608, 0.5686, 0.7768]]}, "definitions": "The barrier for holes is the channel's valence edge less the insulator's, and that for electrons is the insulator's conduction edge less the channel's. By our own rule, the glass's valence edge passes over one filled level for every 20 anions, which in oxides usually puts it 0.2 to 0.7 eV under the highest, and with nitrogen can put it further. Its conduction edge passes over up to as many empty levels that are spread over fewer than ten atoms.", "run_times": ["r²SCAN and HSE06 on the channel in our DFT code, 2 runs (3 to 12 atoms): 8 to 30 s each on 16 vCPUs (AMD EPYC, Intel Xeon).", "melt, quench and vibrations of the glass with PET-MAD, 6 runs (99 atoms): 1,173 to 2,043 s each on 4 vCPUs (AMD EPYC, Intel Xeon).", "r²SCAN relaxation of the glass in our DFT code, 6 runs (99 atoms): 108 to 392 s each on 16 vCPUs (AMD EPYC).", "levels of the glass in our DFT code, once with HSE06 and twice with dielectric-dependent PBE0, 6 runs (99 atoms): 217 to 528 s each on 16 vCPUs (AMD EPYC, Intel Xeon).", "melt and quench of the film with PET-MAD, 16 runs (122 atoms): 1,449 to 2,379 s each on 4 vCPUs (AMD EPYC).", "relaxation of the sheet on the film with PET-MAD and D3, 16 runs (158 atoms): 440 to 732 s each on 4 vCPUs (AMD EPYC).", "r²SCAN+rVV10 relaxation of the stack in our DFT code, 16 runs (158 atoms): 68 to 264 s each on 16 vCPUs (AMD EPYC, Intel Xeon)."]}